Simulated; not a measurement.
{"formula": "SrSnSe2", "space_group": "P2_1/c", "property": "Mössbauer parameters", "of": {"nucleus": "119Sn"}, "method": {"name": "r²SCAN+rVV10", "program": "dft", "known_error": "In our tests its isomer shifts missed 27 measured ones by 0.12 mm/s on average, and its splittings were typically a quarter off, and too large for tin(II)."}, "notes": ["The parameters are for atoms at rest. Velocities are for the γ ray of 23.87 keV. The splitting has the sign of eQVzz, for the excited level's tabulated quadrupole moment Q of −132 mb (Stone, IAEA, INDC(NDS)-0833, 2021).", "The isomer shift is against CaSnO₃ or SnO₂, from the density at the nucleus by a straight line that is fitted to the measured shifts of 27 sites. How well it ranks similar crystals hasn't been tested.", "Spin–orbit coupling is left out, which can move the gradients at and beside Sn. In our tests it moved some heavy elements' by next to nothing, and Bi's in Bi₂Se₃ by over half.", "The remaining notes are on the crystal's structure and ground state.", "The gap in r²SCAN+rVV10 is typically 20 to 30% too narrow, by our tests."], "values": {"sites": {"Sn": {"isomer_shift_mm_per_s": 3.24, "quadrupole_splitting_mm_per_s": 0.91, "Vzz_1e21_V_per_m2": -10.9, "asymmetry": 0.23, "Vzz_axis": "at 52° to its shortest bond (to Se)"}}}, "structure": {"cell": {"a": 6.181, "b": 12.275, "c": 6.206, "beta": 94.65}, "sites": [["Sr", "4e", 0.0344, 0.1242, 0.2638], ["Sn", "4e", 0.4795, 0.63, 0.7103], ["Se", "4e", 0.0774, 0.1235, 0.7674], ["Se", "4e", 0.462, 0.6478, 0.1529]], "relaxed_in": "r²SCAN+rVV10", "starting_structure": "a guess, made by putting other elements into a known structure and scaling its cell"}, "ground_state": {"method": "r²SCAN+rVV10", "program": "dft", "energy_above_hull_meV_per_atom": 9, "magnetic_order": "none"}, "notes_on_the_results": {"notes": ["By Löwdin's projections, Sn's valence shell holds 1.76 s and 1.85 p electrons, of which the p orbital along the axis of Vzz holds 0.72 electrons, and the two across it 0.56 each on average. These counts move charge from anions to cations, so they compare only between sites with like neighbours, and to about 0.03 electron. In our tests an imbalance of under 0.2 electron followed the gradient poorly. In a few test crystals an s electron was worth about +3.6 mm/s of shift, and a p electron −0.4."]}, "run_times": {"this_property": ["r²SCAN+rVV10 single point with electric field gradients (16 atoms, 84 k-points): 15 s on 16 vCPUs (AMD EPYC).", "r²SCAN+rVV10 single point (16 atoms, 84 k-points): 24 s on 16 vCPUs (AMD EPYC).", "Together these used 10 vCPU-minutes."]}}